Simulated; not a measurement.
{"formula": "K3MoF6", "space_group": "Fm-3m", "property": "infrared spectrum", "method": {"name": "r²SCAN+U (U = 2.7 eV on Mo), from the harmonic vibrations at Γ and the Born charges, with those charges from Berry phases, and with the electronic permittivity in HSE06", "program": "our DFT code", "known_error": "In our tests of r²SCAN on 200 measured infrared and Raman lines of 41 crystals, half of the frequencies were within 1.6% and nine in ten within 7%, soft ones worst, but no intensity was compared with a measurement; none of those tests was on a magnet."}, "notes": ["In our tests HSE06's electronic permittivity was 5% below the measured one in MnO, and 7 to 25% below PBEsol+U's in four oxides.", "By symmetry, the optical modes are A1g + Eg + 2T2g, seen in Raman spectra alone; 4T1u, seen in infrared spectra alone; and T1g + T2u, seen in neither.", "Only a few kinds of bond are examined in naming a mode's motion, so it may also stretch others.", "The lines are at their harmonic, transverse frequencies, and a negative one is imaginary. Stability away from Γ wasn't calculated. Intensities are areas, averaged over directions and for a mole of the formula as it's written. A relative one has the largest as 100, and is null where symmetry forbids the line. Only the main shares of the kinetic energy are given.", "The remaining notes are on the crystal's structure and ground state.", "A real form can lie above another if it is made at high pressure or temperature. DFT can also misrank two forms, as r²SCAN puts rutile above anatase, and hcp Co above bcc.", "The gap in r²SCAN+U may be too narrow, but a U on Mo or W can also open a gap in a crystal that is really a metal.", "r²SCAN+U can choose the wrong magnetic order, or give one to a crystal that really has none."], "caution": "Some of these results are doubtful; see the notes after them.", "structure": {"cell": {"a": 9.019}, "sites": [["K", "4a", 0, 0, 0], ["K", "8c", 0.25, 0.25, 0.25], ["Mo", "4b", 0.5, 0.5, 0.5], ["F", "24e", 0.2724, 0, 0]], "relaxed_in": "r²SCAN+U (U = 2.7 eV on Mo)", "starting_structure": "a calculated one from the Materials Project"}, "values": {"infrared_active_lines": 4, "strongest_line_cm-1": null, "as_calculated_for_the_unstable_structure": {"strongest_line_cm-1": 493, "its_intensity_km_per_mol": 1380, "total_intensity_km_per_mol": 1918, "highest_polar_longitudinal_frequency_cm-1": 559, "lines": [{"frequency_cm-1": -105, "symmetry": "T1g", "relative_intensity": null, "raman_active": false, "kinetic_energy": "F 100%", "motion": "turns MoF₆ groups"}, {"frequency_cm-1": -52, "symmetry": "T2g", "relative_intensity": null, "raman_active": true, "kinetic_energy": "K 82%, F 18%"}, {"frequency_cm-1": -48, "symmetry": "T1u", "relative_intensity": 30, "raman_active": false, "kinetic_energy": "K 71%, F 24%"}, {"frequency_cm-1": 124, "symmetry": "T2u", "relative_intensity": null, "raman_active": false, "kinetic_energy": "F 100%", "motion": "bends MoF₆ groups"}, {"frequency_cm-1": 168, "symmetry": "T2g", "relative_intensity": null, "raman_active": true, "kinetic_energy": "F 82%, K 18%", "motion": "bends MoF₆ groups"}, {"frequency_cm-1": 170, "symmetry": "T1u", "relative_intensity": 9, "raman_active": false, "kinetic_energy": "K 51%, F 45%"}, {"frequency_cm-1": 245, "symmetry": "T1u", "relative_intensity": 0, "raman_active": false, "kinetic_energy": "K 41%, Mo 37%, F 22%"}, {"frequency_cm-1": 478, "symmetry": "Eg", "relative_intensity": null, "raman_active": true, "kinetic_energy": "F 100%", "motion": "stretches Mo–F antisymmetrically"}, {"frequency_cm-1": 493, "symmetry": "T1u", "relative_intensity": 100, "raman_active": false, "kinetic_energy": "F 74%, Mo 25%", "motion": "stretches Mo–F antisymmetrically"}, {"frequency_cm-1": 556, "symmetry": "A1g", "relative_intensity": null, "raman_active": true, "kinetic_energy": "F 100%", "motion": "stretches Mo–F symmetrically"}]}}, "ground_state": {"method": "r²SCAN+U", "program": "our DFT code", "energy_above_hull_meV_per_atom": 55, "magnetic_order": "ferromagnetic", "kind_of_order_is_decided_in_this_method": false}, "repeats": [{"of": "the infrared spectrum", "report": ["Where the record gives no value, any figure that this repeat has for it isn't a value either.", "The force constants were calculated again, by displacements in VASP with r²SCAN+U, on the first calculation's structure, with no atom relaxed again. The highest mode lies at 557 cm⁻¹. The lowest lies at 105i."]}], "notes_on_the_results": {"notes": ["No line or strength counts as a value, since the structure is unstable.", "The Born charges, as means over directions and each element's atoms, are 1.20 for K, 2.90 for Mo and −1.09 for F. A line's dipole needn't follow from the mean Born charges, since their principal values run from −1.82 to −0.72 for F.", "An imaginary frequency means that in r²SCAN+U the crystal would distort along that vibration. Moving the atoms along the vibration at 105i cm⁻¹ would lower the space group to I4/m, R-3 or C2/m, or further, depending on how its components are combined.", "The remaining notes are on the crystal's structure and ground state.", "The crystal lies 55 meV per atom above another structure of this formula, one from our own calculations in space group P2_1/c.", "The magnetic order is undecided, since the lowest states are too close to rank with confidence.", "The gap depends on the order: in r²SCAN+U and on the same k-points, another state, with opposed spins and no net moment, has a gap that is 0.08 eV wider."]}, "run_times": {"this_property": ["Our DFT code, r²SCAN+U finite-difference Γ-point phonons with their ground state (10 atoms, 4×4×4 k-mesh, spin-polarised): 33 s on 16 vCPUs (AMD EPYC).", "Our DFT code, r²SCAN+U single point with Berry-phase polarisation, 7 runs (10 atoms, 4×4×4 k-mesh, spin-polarised): 4 to 16 s each on 4 vCPUs (AMD EPYC), summing to 57 s.", "Our DFT code, HSE06 single point (10 atoms, 16 k-points, spin-polarised): 8 s on 16 vCPUs (AMD EPYC).", "Our DFT code, HSE06 DFPT permittivity and Born charges with their ground state (10 atoms, 16 k-points, further k-points of its own for the field's response, spin-polarised): 60 s on 16 vCPUs (AMD EPYC).", "Together these used 31 vCPU-minutes."]}}